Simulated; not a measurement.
{"formula": "SrPd4SnAs2", "space_group": "P4/mmm", "property": "Bader charges", "method": {"name": "r²SCAN, with Bader's analysis of the density", "program": "our DFT code", "known_error": "In our tests on over 100 crystals, our DFT code's and VASP's mean charges of an element differed by 0.01 e in the median, and by about 0.3 e at most, in perchlorates, where our DFT code's match a calculation with all the electrons."}, "notes": ["A Bader charge is not an oxidation state: in a salt it's usually smaller, and in an alloy it also counts how the atoms share the space.", "Our own script averages the atoms' charges, and gives any maximum of the density on a bond between two like atoms of a non-metal or metalloid to those atoms.", "Electrons between the atoms, as in an electride, count as an atom's unless the density has a maximum there.", "The values leave out spin–orbit coupling."], "values": {"mean_charges_e": {"Sr": 1.43, "Pd": -0.35, "Sn": 0.7, "As": -0.36}, "mean_basin_volumes_Å3": {"Sr": 17.9, "Pd": 20.0, "Sn": 17.5, "As": 20.7}}, "structure": {"cell": {"a": 4.399, "c": 8.106}, "sites": [["Sr", "1a", 0, 0, 0], ["Pd", "4i", 0, 0.5, 0.3103], ["Sn", "1b", 0, 0, 0.5], ["As", "2h", 0.5, 0.5, 0.1563]], "relaxed_in": "r²SCAN", "starting_structure": "a calculated one from the Alexandria database"}, "ground_state": {"method": "r²SCAN", "program": "our DFT code", "energy_above_hull_meV_per_atom": 51, "magnetic_order": "none"}, "run_times": {"this_property": ["Our DFT code, r²SCAN single point with Bader charges (8 atoms, 576 k-points): 23 s on 4 vCPUs (AMD EPYC)."]}}